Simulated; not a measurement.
{"step": "AlH3(N(CH3)3)* → AlH3* + N(CH3)3*", "covered_by": "Me-amd*, 5 in the cell, or 3.1 a nm²", "abbreviations": {"Me-amd": "N,N'-dimethylacetamidinate, C4H9N2"}, "face": "Ru(0001)", "about": "Part of a network of reactions for the thermal atomic layer deposition of Ru on itself. The slab was cut from the crystal at rev-vdW-DF2's lattice (a = 2.711, c = 4.276 Å), and is 6.4 Å thick, with its lowest 50% of atoms held. In rev-vdW-DF2's tests of this slab with Cl, CO and an adatom, a finer k-mesh than the energies' moved an energy of adsorption by up to 0.01 eV (0.5%), a wider cell (where the site was the same) by 0.01 eV (0.6%), and more held layers by 0.07 eV (3.3%), where the percentages are of those energies' mean size.", "method": "Plane-wave PAW DFT in our DFT code. rev-vdW-DF2 made the structures and vibrations, from starts that learned potentials proposed, and r²SCAN+rVV10, optB88-vdW and RPBE are single points on those structures. optB88-vdW is close kin to rev-vdW-DF2, so their agreement shows little. RPBE has no dispersion, so it binds large fragments too weakly, to the slab and to each other. A star marks what is adsorbed. Energies are electronic, with no zero-point energy unless they say so. PET-MAD ran with D3 dispersion. The slab is Ru100, with its lowest 50 atoms held, in a cell of 1.59 nm² by 27.5 Å, with a dipole correction. Its k-mesh is 2×2 shifted for structures and 3×3 shifted for energies, which are extrapolated from a Gaussian smearing of 0.2 eV. Each energy had a search for lower electronic states. rev-vdW-DF2's also tested for a magnet, and the other methods have spin only where it found one. In a bond or a structure the slab's atoms are marked (s) and the layer's (l), and z is from the slab's highest atom under the layer alone. Atoms count as bonded within 1.22 times the sum of their covalent radii plus 0.1 Å, and hollows of different stacking aren't told apart. Wavenumbers are with the slab held still, so by the reduced mass the stretch of a bond to one of its atoms is too low, by up to about half where that atom is much the lighter. The layer is held still too, so the stretch of a heavy atom's bond to one of its light atoms can be several times too low. The layer's copies are spectators, and whatever the equation names is added to them. Every structure has that same count, which stay whole on the slab but are arranged anew, and its energy is taken against the layer alone, as its own search arranged it, which needn't be the lowest way. What is added can squeeze the spectators into the rest of a small cell, which can cost more than on a wide face at this coverage. Only a metal atom that is added, bare or in a complex, may bond to spectators, and not if one of its ligands is their like. Any other bond to one counts as another species, and so as another step. Whether such a layer would form, or last at a process's temperature, isn't tested here. Each reactant and product is at its lowest found, in a cell of its own with the whole layer. But AlH3(N(CH3)3)* was sought by landing the free molecule, so a lower form may lie behind a barrier. A path may pass through such a form, and the values still count from the given one.", "the_layer_alone_in_rev-vdW-DF2": {"copies_by_their_bonds": {"N to 1 Ru (×2)": 3, "N to 1 Ru; N to 2 Ru": 2}}, "search": "The learned potential PET-MAD began 18 scans and 40 guesses with the bonds half made, tried tops in 64 further arrangements of the spectators, and refined the lowest. DFT tried 2 of its lowest paths, and a lower one may exist. Moves between sites, of the spectators too, are taken to be faster than the step.", "known_errors": ["Against 15 barriers of small molecules on Ru, Rh, Ir and NiAl, derived from measurements (three are those of functionals that match molecular beams, one of them RPBE), the mean absolute error was 0.41 eV (46% of the mean size) in rev-vdW-DF2, 0.50 (55%) in r²SCAN+rVV10, 0.35 (39%) in optB88-vdW and 0.16 (18%) in RPBE. On average rev-vdW-DF2 put the 7 from the gas 0.56 eV (77%) too low, the 5 splittings on the surface 0.29 eV (31%) too low and the 3 recombinations 0.28 eV (22%) too high. In rev-vdW-DF2, 29 differences between them of over 0.2 eV (0.87 on average) were 58% off, and 86% had the right sign. So rev-vdW-DF2 missed our pass mark (0.2 eV and 25%, with differences under 50% off and 85% right in sign). RPBE met it. Trends between faces are barely tested. No measured case had a halogen, a precursor or a large ligand, or was on Mo or a silicide.", "In all 26 whole reactions that were checked against tabulated enthalpies (of metal halides, carbonyls and RuO₄), all four methods put the way from the gaseous precursor to the film too far uphill, by a mean 1.6 to 1.9 eV a molecule (47% to 57% of the mean size). Their spread doesn't show this error, and how it's shared among the steps is unknown.", "That check is of clean faces. Among spectators only two values were checked, water's binding among O on Ru and CO's barrier to burning among O on Rh (with 0.44 of a layer, against the measured 0.5), and the mean absolute error was 0.18 eV (20% of the mean size) in rev-vdW-DF2, 0.33 (37%) in r²SCAN+rVV10, 0.18 (21%) in optB88-vdW and 0.27 (30%) in RPBE. These are too few for a pass.", "A lower arrangement may exist. A fragment that is no step's reactant has seldom had such a start.", "Of 161 random states and tops on covered faces, a search twice as long from another seed found one lower by over 0.1 eV for 29 (18%), by 1.12 eV at most, and only a higher one for 25. It found one for 1 of the 2 that had none.", "In 14 random cases with no spin in the narrower cells, VASP's r²SCAN+rVV10 gave the saddles' heights over their two ends within 0.008 eV of this program's on average (1.0% of their mean size), and 0.04 eV at worst."], "outcome": "The top is a saddle that was converged on DFT's forces, with a negative curvature along its mode. DFT relaxations from its two sides gave the structures before and after it. Those could stop at 0.05 eV/Å, so either may be a shelf and no true minimum.", "top_above_the_reactants_eV": {"covered": {"rev-vdW-DF2": 0.73, "r²SCAN+rVV10": 0.89, "optB88-vdW": 0.67, "RPBE": 0.78, "range": "0.22 eV, 29% of their mean size (0.22 eV without RPBE)"}, "clean": {"rev-vdW-DF2": 1.38, "r²SCAN+rVV10": 1.58, "optB88-vdW": 1.28, "RPBE": 1.2}}, "top_above_the_free_molecule_eV": {"covered": {"rev-vdW-DF2": -1.51, "r²SCAN+rVV10": -1.99, "optB88-vdW": -1.46, "RPBE": 1.11, "range": "3.10 eV, 204% of their mean size (0.53 eV without RPBE)", "signs": "differ, but only by RPBE's"}, "clean": {"rev-vdW-DF2": -2.78, "r²SCAN+rVV10": -3.18, "optB88-vdW": -2.69, "RPBE": -1.83}}, "rise_of_the_top_from_the_clean_face_eV": {"rev-vdW-DF2": 1.27, "r²SCAN+rVV10": 1.19, "optB88-vdW": 1.23, "RPBE": 2.94, "range": "1.75 eV, 106% of their mean size (0.08 eV without RPBE)", "signs": "agree"}, "entrance": {"about": "A rough estimate of what it costs to get through the layer. PET-MAD pressed the molecule through the layer onto the slab and lifted it off in several ways, and DFT relaxed only the highest point of the lowest one or two, with the height of its centre held and springs that keep its bonds from stretching far, which can raise it. A point whose layer then moved by over 0.8 Å is passed over, so the easiest way in may be lower. It lay 3.3 Å from the slab. That is no saddle, it includes any rearranging of the layer, and the factor has no entropy. The layer moved by up to 0.7 Å in that relaxation, so a point further in may lie higher.", "above_the_free_molecule_eV": {"rev-vdW-DF2": 0.1, "r²SCAN+rVV10": -0.03, "optB88-vdW": -0.03, "RPBE": 1.63, "range": "1.66 eV, 371% of their mean size (0.13 eV without RPBE)", "signs": "too near zero to tell"}, "°C": [200, 300, 400], "log10_Boltzmann_factor": {"rev-vdW-DF2": [-1.1, -0.9, -0.8], "r²SCAN+rVV10": [0.0, 0.0, 0.0], "optB88-vdW": [0.0, 0.0, 0.0], "RPBE": [-17.4, -14.3, -12.2], "range": [17.4, 14.3, 12.2], "range_without_RPBE": [1.1, 0.9, 0.8]}}, "rates": {"about": "By transition-state theory, at kT/h over the highest in free energy of the top and the two sides, with no tunnelling, diffusion or count of equivalent paths. Where two fragments meet, a constant is per site, and is to be multiplied by both coverages. The adsorbate's atoms vibrate harmonically on a rigid slab, with imaginary modes and those under 50 cm⁻¹ raised to that, which understates the entropy of what is loosely bound. They leave out the layer's own vibrations and the entropy of its arrangements. The products apart have no energy here, so no rise to them is counted.", "°C": [200, 300, 400], "forward": {"rev-vdW-DF2_zero_point_change_to_the_top_eV": -0.04, "rev-vdW-DF2_prefactor_over_the_top_at_300_°C_per_s": "1.9e+13", "log10_rate_constant_per_s": {"rev-vdW-DF2": [5.9, 7.2, 8.2], "r²SCAN+rVV10": [4.2, 5.8, 7.0], "optB88-vdW": [6.5, 7.7, 8.6], "RPBE": [5.4, 6.8, 7.8], "range": [2.3, 1.9, 1.6], "range_without_RPBE": [2.3, 1.9, 1.6]}}, "from_the_gas": {"about": "Of an ideal gas that is trapped at every collision, and then either leaves or takes this step, on 15 sites a nm². It assumes a free way to where the path begins, which may be a ready hole in the layer, so the real chance may be orders of magnitude lower, as by the entrance's factor.", "collisions_per_site_and_s_at_10_Pa": [8600.0, 7800.0, 7200.0], "log10_chance_per_collision_if_the_way_in_is_free": {"rev-vdW-DF2": [0.0, 0.0, 0.0], "r²SCAN+rVV10": [0.0, 0.0, 0.0], "optB88-vdW": [0.0, 0.0, 0.0], "RPBE": [-17.7, -15.4, -13.8], "range": [17.7, 15.4, 13.8], "range_without_RPBE": [0.0, 0.0, 0.0]}}}, "in_rev-vdW-DF2": {"apart": {"AlH3(N(CH3)3)*": "Al to 3 Ru; H to 1 Ru (×3)"}, "along_the_path": {"before": {"eV_against_the_top_on_the_structures_mesh": 0.0, "parting_Al1–N6_Å": 2.33, "bonded": "Al to 3 Ru; H to 1 Ru (×2)"}, "top": {"eV_against_the_top_on_the_structures_mesh": 0.0, "parting_Al1–N6_Å": 2.53, "bonded": "Al to 3 Ru; H to 1 Ru (×2)"}, "after": {"eV_against_the_top_on_the_structures_mesh": -0.46, "parting_Al1–N6_Å": 4.69, "bonded": "Al to 3 Ru; H to 1 Ru (×2)"}}, "at_the_top": {"bonds_to_the_slab_Å": {"Al1–Ru(s)": [2.53, 2.54, 2.8], "H15–Ru(s)": [1.71], "H16–Ru(s)": [1.7]}, "own_bonds_Å": {"C2–N6": 1.47, "N6–C7": 1.46, "N6–C11": 1.46, "Al1–H15": 1.8, "Al1–H16": 1.81, "Al1–H17": 1.61}, "bader_charge_e": 0.37, "bader_charges_e": {"Al1": 2.06, "C2": 0.32, "N6": -1.03, "C7": 0.31, "C11": 0.3}, "work_function_eV": {"the_layer_alone": 2.63, "with_it": 2.51}, "wavenumbers_cm-1": "43i 72 94 108 122 133 178 202 248 287 291 316 373 419 428 436 442 477 746 843 1019 1023 1030 1053 1058 1083 1095 1188 1249 1258 1381 1391 1417 1422 1426 1431 1449 1451 1453 1609 1681 1770 2830 2837 2866 2909 2990 3016 3050 3074 3096", "to_the_nearest_spectators_Å": ["H13–H(l) 1.98", "H10–H(l) 2.01", "H12–H(l) 2.27"], "structure_Å": "Al1 0.00 0.00 2.02; C2 1.27 0.15 5.13; H3 1.71 0.68 5.99; H4 1.78 -0.82 5.02; H5 0.20 -0.04 5.32; N6 1.41 0.94 3.90; C7 0.80 2.24 4.11; H8 1.24 2.77 4.99; H9 -0.28 2.11 4.28; H10 0.95 2.85 3.21; C11 2.82 1.14 3.58; H12 2.91 1.67 2.62; H13 3.31 0.16 3.48; H14 3.34 1.72 4.37; H15 1.59 -0.74 1.61; H16 -0.08 1.76 1.63; H17 -0.82 -0.45 3.33; Ru(s) -1.59 -0.96 -0.07; Ru(s) 1.17 -0.92 -0.04; Ru(s) -0.21 1.45 -0.04; H(l) 2.85 -1.75 3.61; H(l) 0.20 4.52 2.38; H(l) 4.91 2.70 2.29"}}, "notes": ["Some of the clean face's values are from a cell of another width.", "In RPBE the reactant lies above the free molecule at this structure, so barriers and rates from that state mean little there."], "doubts": ["Some of these results are doubtful; see the notes after them."], "notes_on_the_results": {"doubts": ["On PET-MAD 41 of 112 starts of AlH3(N(CH3)3)* on the clean face broke up, so it may split as it lands. Its state is only the lowest that stayed whole."]}, "run_times": ["a search for a fragment's layers with the learned potential PET-MAD (220 atoms): 5,787 s on 16 vCPUs (AMD EPYC).", "anneals by molecular dynamics, and relaxations with a learned potential, and not DFT (175 atoms): 136 s on one shared H100.", "relaxations with a learned potential, and not DFT (175 atoms): 3 s on one shared H100.", "rev-vdW-DF2 relaxation of a slab in our DFT code, 4 runs (175 atoms): 212 to 501 s each on 16 vCPUs (AMD EPYC).", "rev-vdW-DF2 single point on a slab in our DFT code, with a search for lower electronic states, 2 runs (175 atoms): 83 to 777 s each on 16 vCPUs (AMD EPYC).", "a search for a fragment's poses with the learned potential PET-MAD (117 atoms): 1,954 s on 16 vCPUs (Intel Xeon).", "a search for a step's saddles with the learned potential PET-MAD, 2 runs (117 to 192 atoms): 3,346 to 5,351 s each on 16 vCPUs (Intel Xeon).", "a search for a fragment's poses among spectators with the learned potential PET-MAD (192 atoms): 3,484 s on 16 vCPUs (Intel Xeon).", "rev-vdW-DF2 search for a saddle and its ends in our DFT code, with the learned potential PET-MAD choosing the steps (192 atoms): 4,170 s on 16 vCPUs (Intel Xeon).", "a run of our DFT code that needed more memory, 2 runs (175 to 192 atoms): 310 to 375 s each on 16 vCPUs (AMD EPYC).", "rev-vdW-DF2 single point on a slab in our DFT code, with a search for lower electronic states, 2 runs (175 to 192 atoms): 460 to 1,927 s each on 32 vCPUs (AMD EPYC, Intel Xeon).", "r²SCAN+rVV10 single point on a slab in our DFT code, with a search for lower electronic states, 2 runs (175 to 192 atoms): 572 to 819 s each on 16 vCPUs (AMD EPYC, Intel Xeon).", "optB88-vdW single point on a slab in our DFT code, with a search for lower electronic states, 2 runs (175 to 192 atoms): 182 to 197 s each on 16 vCPUs (AMD EPYC).", "RPBE single point on a slab in our DFT code, with a search for lower electronic states, 2 runs (175 to 192 atoms): 121 to 417 s each on 16 vCPUs (AMD EPYC, Intel Xeon).", "rev-vdW-DF2 force constants of an adsorbate by finite differences in our DFT code, 3 runs (192 atoms): 1,907 to 2,566 s each on 16 vCPUs (Intel Xeon)."]}